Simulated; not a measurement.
{"formula": "LaMnCuGe2", "space_group": "I-4m2", "property": "surface energy and work function", "of": {"face": "(1 0 1)", "terminations": ["Mn, with Ge at 0.50 Å beneath it as cut", "La, with Cu at 0.98 Å beneath it as cut"]}, "method": {"name": "r²SCAN on a slab", "program": "dft", "known_error": "In our r²SCAN tests on four faces of Fe and Ni, work functions were 0.25 to 1.0 eV too low, and Fe's mean surface energy matched measurement; other magnets' are untested."}, "notes": ["The slab was started in the crystal's magnetic order, and no other was tried at the face.", "The surface stress is rough: in our test on one face of a metal, it went from 0.8 to 1.9 N/m with the mesh and the thickness.", "The moments are sizes, for each element's outermost atoms, however deep those lie. Each is within a sphere whose radius is about 0.4 of its atom's shortest bond, so a change in that bond at the face changes the value by that alone.", "The cut breaks 16.6 La–Ge (3.26 Å), 12.4 La–Mn (3.39 Å), 8.3 Mn–Cu (2.99 Å), 4.1 Cu–Ge (2.51 Å), 4.1 La–Cu (3.39 Å) and 4.1 Mn–Ge (2.51 Å) bonds per nm², for the two new faces together.", "The slab's two sides differ, so its energy and stress are their means, and any pair of numbers is in the order of the terminations.", "The slab is bare and stoichiometric. A learned potential (PET-OMat) chose its cut and starting positions, from which r²SCAN relaxed it, with its middle held. A reconstruction may have been missed, and no other thickness was tried.", "The remaining notes are on the crystal's structure and ground state.", "r²SCAN can give a metal moments that are too large, or that the real one lacks, and can choose the wrong order."], "values": {"mean_surface_energy_J_per_m2": 1.36, "work_function_eV": [3.99, 2.08], "mean_tensile_surface_stress_averaged_over_directions_N_per_m": 1.1, "outer_atoms_move_out_from_slab_middle_A": [{"Mn": -0.12}, {"La": -0.24}], "moment_within_spheres_of_topmost_atoms_μB": [{"Mn": 3.96}, {"Mn": 3.76}], "their_moment_within_spheres_in_the_crystal_μB": [{"Mn": 3.72}, {"Mn": 3.72}]}, "structure": {"cell": {"a": 4.232, "c": 10.58}, "sites": [["La", "2a", 0, 0, 0], ["Mn", "2c", 0, 0.5, 0.25], ["Cu", "2d", 0, 0.5, 0.75], ["Ge", "4e", 0, 0, 0.378]], "relaxed_in": "r²SCAN", "starting_structure": "a calculated one from the Materials Project", "slab": {"atoms": 15, "thickness_A": 11.8, "surface_cell": {"a": 4.23, "b": 6.08, "gamma": 110.4}}}, "ground_state": {"method": "r²SCAN", "program": "dft", "energy_above_hull_meV_per_atom": 20, "magnetic_order": "ferromagnetic"}, "notes_on_the_results": {"notes": ["Another cut of this face gives 1.39 J/m², as the mean of its two sides."]}, "run_times": {"this_property": ["The learned potential PET-OMat, first guess at the structure, which DFT may not use (5 atoms): 10 s on 4 vCPUs (AMD EPYC).", "The learned potential PET-OMat, screening and relaxations of candidate slabs, 3 runs (at most 96 atoms): from 26 s (1 face) to 2.9 min (13 faces) on 16 vCPUs (AMD EPYC), summing to 4.0 min.", "r²SCAN relaxation in a fixed cell, 6 runs (spin-polarised, cell with vacuum): from 37 s (10 atoms, 81 k-points, 4 steps) to 8.3 min (30 atoms, 36 k-points, 6 steps) on 16 vCPUs, summing to 14 min.", "r²SCAN single point, 12 runs (spin-polarised): from 18 s (5 atoms, 13×13×13 k-mesh) to 2.7 min (15 atoms, 169 k-points, cell with vacuum) on 16 vCPUs, summing to 19 min.", "Together these used 9.9 vCPU-hours.", "These runs were for 6 cuts of its faces together."]}}